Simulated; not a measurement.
{"material": "Pm-3m TbMg(100) on P6₃/mmc PtSn(10-10)", "family": "joints between two conductors", "design": {"substrate": "PtSn", "film": "TbMg", "fit": 1}, "method": "One abrupt interface between two stoichiometric slabs in vacuum, at 0 K, with the film strained to the substrate. Indices are on the axes of each space group's standard setting. Each crystal was relaxed beforehand in r²SCAN+rVV10 in VASP. The learned potential PET-MAD ranked its faces and endings, and with D3 chose the arrangement, and but for magnetic metals and some other magnets set the film's thinning and inner displacements and each slab's far face, which DFT holds as they are. r²SCAN+rVV10 in our DFT code (PAW, 480 eV, dipole correction) relaxed up to 6 Å on each side of the interface, and the same atoms of each slab alone, for up to three pairs of endings. The values are those of the pair with the highest work of separation less the cost of its two cuts, which is the potential's less what the bare slabs gain in DFT.", "check_against_measurements": {"summary": "The works were compared with published values for 30 pairs. The 6 pairs of solid elements, whose values rest on estimated surface energies, were 0.27 J/m² off (root mean square), but the 24 of a metal on a carbide, nitride or boride, mostly measured as liquid drops and then raised by 28% (the median by which the solid metals' calculated surface energies exceed their liquids' measured surface tensions), were 1.3 J/m² too high on average, and their differences hardly beat predicting none (1.15 against 1.26 J/m²). The work functions of 41 faces, nearly all of elements, were 0.31 eV off, and 0.11 eV too low on average. Works between other compounds, and the distance, are unchecked. About a fifth of the library was added after this comparison: most of its magnets, ordered alloys and semimetals, every crystal of over 24 atoms, and those with Pr, Nd or a noble gas.", "properties": {"work of separation": {"bar": "missed, with an error in a change of 1.18 J/m², against a bar of 0.45 and 1.44 for predicting no change", "least_change_taken_as_resolved": "1.45 J/m²"}, "contact potential": {"bar": "missed, with an error in a change of 0.41 eV, against a bar of 0.30 and 0.82 for predicting no change", "least_change_taken_as_resolved": "0.45 eV"}}}, "known_limit": "Where our DFT code holds a lanthanide's 4f shell in the core, it uses pslibrary's PAW files with an added f projector. That projector was set by agreement with VASP, so a repeat in VASP isn't wholly independent.", "warnings": ["The 4f electrons of Tb are held in the core, as for a trivalent atom, by pslibrary's PAW files with an added f projector that was set by agreement with VASP.", "Nothing tests how far the two crystals would react in time, or whether this interface could be grown. Other faces, endings or oxygen contents can give very different values."], "caution": "Some of these results are doubtful; see the notes after them.", "substrate": {"formula": "PtSn", "space_group": "P6_3/mmc", "lattice_lengths_A": [4.128, 4.128, 5.466], "face": "(10-10)", "cells_in_the_ending": 1, "outer_planes_before_relaxing": "Sn, Pt₂ at 1.2 Å, Sn at 2.4 Å", "on_the_relaxed_bare_face": "each element's outermost atom lies at a depth of 0.0 Å for Sn and 1.1 Å for Pt", "bare_work_function_eV": 4.54}, "film": {"formula": "TbMg", "space_group": "Pm-3m", "lattice_lengths_A": [3.788, 3.788, 3.788], "face": "(100)", "cells_in_the_ending": 1, "outer_planes_before_relaxing": "Tb, Mg at 1.9 Å", "on_the_relaxed_bare_face": "each element's outermost atom lies at a depth of 0.0 Å for Tb and 1.8 Å for Mg", "note": "The lattice lengths are the unstrained crystal's, and the bare levels the strained film's.", "bare_work_function_eV": 2.92}, "fit": "6 cells of TbMg(100) on 4 of PtSn(10-10), with [011] along [0001], in 90.3 Å² and 112 atoms; the film is strained by +2.7% and +2.0% in the plane and −2.6% along its normal", "values": {"work_of_separation_J_per_m2": 2.98, "shortest_distance_across_A": 2.72, "contact_potential_eV": -1.61}, "standard_errors": {}, "definitions": {"work_of_separation_J_per_m2": "The energy to part the interface into two relaxed slabs, with the film still strained.", "shortest_distance_across_A": "The shortest distance between an atom of the substrate and one of the film.", "contact_potential_eV": "The film's work function less the substrate's, on the bare faces that join."}, "search": ["the learned potential PET-MAD, with D3's dispersion, relaxed 32 placings of 2 pairs of endings, and has a work of separation of 2.82 J/m² for this one", "PtSn ends, before relaxing and in one cell of its face, in Sn, Pt₂ at 1.2 Å, Sn at 2.4 Å", "TbMg ends, before relaxing and in one cell of its face, in Tb, Mg at 1.9 Å", "the potential has no spin, and was given Y in place of Tb"], "other_endings": ["in the same DFT with TbMg ending in Mg, Tb at 1.9 Å, which ranks 0.87 J/m² behind: contact potential −0.93 eV and work of separation 2.11 J/m², with a bare work function of 3.61 eV for TbMg and Mg–Pt nearest across (its joined cell's furthest atom, of Mg, moved 1.34 Å; less sure, for a rearranged joined cell and a slab that may have changed form)"], "bonding": "shortest distance across 2.72 Å (Mg–Pt, the film's atom first); contacts within 1.17 times their covalent radii and 0.7 Å of both atoms' shortest: Mg–Pt 1.1 per nm² at 2.72 Å, Tb–Pt 21.1 per nm² at 2.76–3.55 Å, Tb–Sn 17.7 per nm² at 2.82–3.49 Å, Mg–Sn 1.1 per nm² at 2.90 Å", "structure": {"cell_A": [[0.0, 5.466, 0.0], [-16.512, 0.0, 0.0], [0.0, 0.0, 40.96]], "symbols": "Sn Pt Pt Sn Sn Pt Pt Sn Sn Pt Pt Sn Sn Pt Pt Sn Sn Pt Pt Sn Sn Pt Pt Sn Sn Pt Pt Sn Sn Pt Pt Sn Sn Pt Pt Sn Sn Pt Pt Sn Sn Pt Pt Sn Sn Pt Pt Sn Sn Pt Pt Sn Sn Pt Pt Sn Sn Pt Pt Sn Sn Pt Pt Sn Mg Tb Mg Tb Mg Tb Mg Tb Mg Tb Mg Tb Mg Tb Mg Tb Mg Tb Mg Tb Mg Tb Mg Tb Mg Tb Mg Tb Mg Tb Mg Tb Mg Tb Mg Tb Mg Tb Mg Tb Mg Tb Mg Tb Mg Tb Mg Tb", "substrate_atoms": 64, "positions_from_the_learned_potential_A": [[-12.39, 1.37, 6.75], [-10.32, 5.45, 7.81], [-10.32, 2.76, 7.81], [-8.26, 4.1, 8.94], [-10.32, 1.37, 10.14], [-12.39, 5.47, 11.32], [-12.38, 2.73, 11.32], [-10.32, 4.1, 12.5], [-12.38, 1.37, 13.69], [-10.33, 5.45, 14.94], [-10.28, 2.72, 14.88], [-8.26, 4.08, 16.19], [-10.31, 1.35, 17.32], [-12.92, 0.72, 20.39], [-12.46, 2.63, 18.37], [-10.48, 4.0, 19.43], [-8.26, 1.37, 6.75], [-6.2, 5.45, 7.81], [-6.2, 2.76, 7.81], [-4.13, 4.1, 8.94], [-6.19, 1.37, 10.14], [-8.26, 5.47, 11.32], [-8.26, 2.73, 11.32], [-6.19, 4.1, 12.5], [-8.26, 1.37, 13.69], [-6.23, 5.46, 14.85], [-6.2, 2.74, 14.91], [-4.14, 4.12, 16.07], [-6.3, 1.33, 17.21], [-8.3, 5.4, 18.66], [-8.18, 2.62, 18.68], [-5.95, 4.0, 19.37], [-4.13, 1.37, 6.75], [-2.07, 5.45, 7.81], [-2.07, 2.76, 7.81], [-0.0, 4.1, 8.94], [-2.06, 1.37, 10.14], [-4.13, 5.47, 11.32], [-4.13, 2.73, 11.32], [-2.06, 4.1, 12.5], [-4.13, 1.37, 13.69], [-2.06, 0.02, 14.85], [-2.08, 2.77, 14.84], [-16.51, 4.08, 16.03], [-2.07, 1.47, 17.16], [-4.16, 0.2, 18.29], [-3.65, 2.87, 18.84], [-2.05, 5.11, 19.79], [-0.0, 1.37, 6.75], [-14.45, 5.45, 7.81], [-14.45, 2.76, 7.81], [-12.39, 4.1, 8.94], [-14.45, 1.37, 10.14], [-0.0, 5.47, 11.32], [-0.0, 2.73, 11.32], [-14.45, 4.1, 12.5], [-16.51, 1.37, 13.69], [-14.4, 5.44, 14.86], [-14.48, 2.72, 14.84], [-12.37, 4.03, 16.08], [-14.37, 1.34, 17.17], [-16.47, 0.19, 18.2], [-0.62, 2.81, 19.04], [-14.73, 3.89, 19.21], [-15.91, 3.51, 34.21], [-15.91, 0.77, 32.33], [-15.91, 3.51, 30.46], [-15.91, 0.78, 28.64], [-15.91, 3.51, 26.79], [-15.94, 0.77, 24.85], [-15.91, 3.55, 23.0], [-15.61, 0.94, 20.9], [-4.9, 3.51, 34.21], [-4.9, 0.77, 32.33], [-4.9, 3.51, 30.46], [-4.91, 0.78, 28.64], [-4.91, 3.51, 26.79], [-4.84, 0.85, 24.76], [-5.05, 3.73, 22.84], [-5.74, 1.24, 20.58], [-2.15, 0.77, 34.21], [-2.15, 3.51, 32.33], [-2.15, 0.78, 30.46], [-2.15, 3.51, 28.64], [-2.15, 0.78, 26.79], [-2.18, 3.29, 24.94], [-2.06, 0.07, 22.92], [-2.31, 2.56, 21.28], [-10.41, 3.51, 34.21], [-10.41, 0.77, 32.33], [-10.41, 3.51, 30.46], [-10.41, 0.78, 28.64], [-10.41, 3.51, 26.79], [-10.4, 0.83, 24.99], [-10.43, 3.6, 23.4], [-10.2, 1.16, 20.89], [-7.65, 0.77, 34.21], [-7.66, 3.51, 32.33], [-7.66, 0.78, 30.46], [-7.66, 3.51, 28.64], [-7.66, 0.78, 26.79], [-7.59, 3.62, 25.03], [-7.7, 0.99, 23.24], [-8.06, 3.86, 21.44], [-13.16, 0.77, 34.21], [-13.16, 3.51, 32.33], [-13.16, 0.78, 30.46], [-13.16, 3.51, 28.64], [-13.16, 0.78, 26.79], [-13.23, 3.49, 25.03], [-13.04, 0.72, 23.07], [-12.81, 3.45, 21.4]], "relaxed_positions_A": [[-12.39, 1.37, 6.75], [-10.32, 5.45, 7.81], [-10.32, 2.76, 7.81], [-8.26, 4.1, 8.94], [-10.32, 1.37, 10.14], [-12.39, 5.47, 11.32], [-12.38, 2.73, 11.32], [-10.32, 4.1, 12.5], [-12.38, 1.37, 13.69], [-10.32, 5.46, 14.96], [-10.28, 2.72, 14.9], [-8.25, 4.06, 16.23], [-10.3, 1.37, 17.35], [-12.92, 0.84, 20.33], [-12.49, 2.7, 18.35], [-10.44, 4.03, 19.36], [-8.26, 1.37, 6.75], [-6.2, 5.45, 7.81], [-6.2, 2.76, 7.81], [-4.13, 4.1, 8.94], [-6.19, 1.37, 10.14], [-8.26, 5.47, 11.32], [-8.26, 2.73, 11.32], [-6.19, 4.1, 12.5], [-8.26, 1.37, 13.69], [-6.22, 5.44, 14.89], [-6.21, 2.71, 14.91], [-4.13, 4.06, 16.04], [-6.15, 1.31, 17.29], [-8.17, 5.42, 18.74], [-8.14, 2.62, 18.71], [-5.89, 3.99, 19.49], [-4.13, 1.37, 6.75], [-2.07, 5.45, 7.81], [-2.07, 2.76, 7.81], [-0.0, 4.1, 8.94], [-2.06, 1.37, 10.14], [-4.13, 5.47, 11.32], [-4.13, 2.73, 11.32], [-2.06, 4.1, 12.5], [-4.13, 1.37, 13.69], [-2.06, -0.04, 14.77], [-2.07, 2.72, 14.79], [-16.52, 4.04, 16.08], [-2.07, 1.29, 17.0], [-3.96, -0.05, 18.4], [-3.86, 2.69, 18.42], [-2.18, 6.69, 20.01], [-0.0, 1.37, 6.75], [-14.45, 5.45, 7.81], [-14.45, 2.76, 7.81], [-12.39, 4.1, 8.94], [-14.45, 1.37, 10.14], [-0.0, 5.47, 11.32], [-0.0, 2.73, 11.32], [-14.45, 4.1, 12.5], [-16.51, 1.37, 13.69], [-14.43, 5.45, 14.93], [-14.46, 2.71, 14.87], [-12.39, 4.07, 16.09], [-14.56, 1.34, 17.33], [-16.72, 0.01, 18.44], [-0.41, 2.75, 18.52], [-14.72, 4.02, 19.36], [-15.9, 3.83, 34.16], [-15.9, 1.1, 32.28], [-15.9, 3.83, 30.41], [-15.9, 1.1, 28.58], [-15.9, 3.83, 26.74], [-15.91, 1.12, 24.84], [-15.87, 3.89, 22.94], [-15.6, 1.24, 20.89], [-4.89, 3.83, 34.16], [-4.89, 1.1, 32.28], [-4.89, 3.83, 30.41], [-4.89, 1.1, 28.58], [-4.89, 3.83, 26.74], [-4.88, 1.13, 24.82], [-4.98, 3.91, 22.86], [-5.52, 1.25, 20.67], [-2.14, 1.1, 34.16], [-2.14, 3.83, 32.28], [-2.14, 1.1, 30.41], [-2.14, 3.83, 28.58], [-2.14, 1.1, 26.74], [-2.15, 3.86, 24.83], [-2.14, 1.16, 22.91], [-2.18, 3.96, 20.72], [-10.39, 3.83, 34.16], [-10.4, 1.1, 32.28], [-10.39, 3.83, 30.41], [-10.4, 1.1, 28.58], [-10.4, 3.83, 26.74], [-10.4, 1.11, 24.94], [-10.4, 3.86, 23.41], [-10.16, 1.22, 20.83], [-7.64, 1.1, 34.16], [-7.64, 3.83, 32.28], [-7.64, 1.1, 30.41], [-7.64, 3.83, 28.58], [-7.64, 1.1, 26.74], [-7.56, 3.85, 25.01], [-7.7, 1.14, 23.25], [-8.05, 3.92, 21.44], [-13.14, 1.1, 34.16], [-13.15, 3.83, 32.28], [-13.15, 1.1, 30.41], [-13.15, 3.83, 28.58], [-13.15, 1.1, 26.74], [-13.23, 3.76, 25.01], [-13.04, 0.89, 23.04], [-12.72, 3.59, 21.41]], "largest_force_eV_per_A": 0.062}, "notes_on_the_results": {"warnings": ["The joined cell has rearranged, moving an atom of Sn in PtSn by 2.6 Å, and another search could end elsewhere."]}, "run_times": ["structure search with the learned potential PET-MAD and D3 (112 atoms): 206 s on 16 vCPUs (AMD EPYC).", "r²SCAN+rVV10 relaxation of a slab in our DFT code, 3 runs (64 to 112 atoms): 305 to 1,197 s each on 16 vCPUs (AMD EPYC, Intel Xeon).", "r²SCAN+rVV10 single point of a slab in our DFT code, 3 runs (64 to 112 atoms): 82 to 481 s each on 16 vCPUs (AMD EPYC, Intel Xeon).", "r²SCAN+rVV10 relaxation of a slab in our DFT code, 2 runs (48 atoms): 151 to 185 s each on 16 vCPUs (AMD EPYC).", "r²SCAN+rVV10 single point of a slab in our DFT code, 2 runs (48 atoms): 87 to 153 s each on 16 vCPUs (AMD EPYC, Intel Xeon)."]}